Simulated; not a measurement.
{"formula": "(H3O)Fe(AsF6)2F", "space_group": "Pnma", "property": "electric field gradients and quadrupole couplings", "method": {"name": "r²SCAN+U+rVV10 (U = 2.5 eV on Fe)", "program": "dft", "known_error": "In our tests on 74 crystals, none a known magnet or with a U, 83 quadrupole couplings lay typically 10% from the measured ones, but small ones can be far off, and in four salts with nearly degenerate d orbitals Fe's Mössbauer splittings were mostly 1.6 to 3 times too large."}, "notes": ["The gradients are for atoms at rest. Vzz is the tensor's principal value of largest size. A coupling is the size of eQVzz/h, for the isotope's tabulated quadrupole moment Q (Stone, IAEA, INDC(NDS)-0833, 2021). A site's number counts its element's sites in the structure's order.", "The gradients are those of the magnetic state, whose order, uneven filling of the orbitals or slight distortion can give a site a gradient or an asymmetry that the structure's symmetry forbids. Where it makes a site's atoms differ, the largest is given. An NQR line leaves out the hyperfine field of that order, which would split it.", "Our tests had no ²H. Where water or a CH₃, NH₃ or NH₄ group turns, a measured coupling is an average, and can be far smaller.", "The remaining notes are on the crystal's structure and ground state.", "In our tests on five chlorides and bromides, the gap in r²SCAN with a U was up to 1.5 eV too narrow. We have tested no fluoride, whose gap may be several eV too narrow.", "r²SCAN+U+rVV10 can choose the wrong magnetic order, or give one to a crystal that really has none."], "caution": "The crystal's structure or ground state is in some doubt; see the notes after the results.", "structure": {"cell": {"a": 12.222, "b": 7.168, "c": 10.373}, "sites": [["Fe", "4a", 0, 0, 0], ["H", "4c", 0.1661, 0.25, 0.4354], ["H", "8d", 0.1529, 0.1353, 0.5738], ["As", "4c", 0.3462, 0.25, 0.2514], ["As", "4c", 0.4038, 0.25, 0.7833], ["O", "4c", 0.1771, 0.25, 0.5301], ["F", "4c", 0.0447, 0.25, 0.7374], ["F", "4c", 0.0542, 0.25, 0.0125], ["F", "4c", 0.2065, 0.25, 0.2856], ["F", "4c", 0.2642, 0.25, 0.7929], ["F", "4c", 0.4835, 0.25, 0.2223], ["F", "8d", 0.1047, 0.5794, 0.1589], ["F", "8d", 0.0846, 0.5759, 0.3969], ["F", "8d", 0.137, 0.5791, 0.8725], ["F", "8d", 0.1759, 0.578, 0.6376]], "relaxed_in": "r²SCAN+U+rVV10 (U = 2.5 eV on Fe)", "starting_structure": "a calculated one from the Materials Project"}, "values": {"sites": {"Fe": {"Vzz_1e21_V_per_m2": 10.9, "asymmetry": 0.19}, "H1": {"Vzz_1e21_V_per_m2": 3.02, "asymmetry": 0.16, "isotope": "2H", "quadrupole_coupling_size_MHz": 0.209, "highest_NQR_line_MHz": 0.165}, "H2": {"Vzz_1e21_V_per_m2": 3.27, "asymmetry": 0.15, "isotope": "2H", "quadrupole_coupling_size_MHz": 0.226, "highest_NQR_line_MHz": 0.178}, "As1": {"Vzz_1e21_V_per_m2": -3.78, "asymmetry": 0.02, "Vzz_axis": "towards a neighbouring F", "isotope": "75As", "quadrupole_coupling_size_MHz": 28.5, "highest_NQR_line_MHz": 14.2}, "As2": {"Vzz_1e21_V_per_m2": -3.91, "asymmetry": 0.13, "Vzz_axis": "along a (towards a neighbouring F)", "isotope": "75As", "quadrupole_coupling_size_MHz": 29.4, "highest_NQR_line_MHz": 14.7}, "O": {"Vzz_1e21_V_per_m2": -16.9, "asymmetry": 0.03, "isotope": "17O", "quadrupole_coupling_size_MHz": 10.5, "highest_NQR_line_MHz": 3.14}, "F1": {"Vzz_1e21_V_per_m2": 19.4, "asymmetry": 0.02}, "F2": {"Vzz_1e21_V_per_m2": 8.89, "asymmetry": 0.36}, "F3": {"Vzz_1e21_V_per_m2": 19.8, "asymmetry": 0.16}, "F4": {"Vzz_1e21_V_per_m2": 20.9, "asymmetry": 0.01}, "F5": {"Vzz_1e21_V_per_m2": 21.1, "asymmetry": 0.01}, "F6": {"Vzz_1e21_V_per_m2": 18.8, "asymmetry": 0.16}, "F7": {"Vzz_1e21_V_per_m2": 20.3, "asymmetry": 0.05}, "F8": {"Vzz_1e21_V_per_m2": 19.3, "asymmetry": 0.15}, "F9": {"Vzz_1e21_V_per_m2": 20.9, "asymmetry": 0.08}}}, "ground_state": {"method": "r²SCAN+U+rVV10", "program": "dft", "energy_above_hull_meV_per_atom": 28, "magnetic_order": "antiferromagnetic"}, "notes_on_the_results": {"notes": ["By Löwdin's projections, As1's p orbital along the axis of Vzz holds 0.56 electrons, and the two across it 0.56 each on average; As2's p orbital along the axis of Vzz holds 0.56 electrons, and the two across it 0.56 each on average. These counts move charge from anions to cations, so they compare only between sites with like neighbours, and to about 0.03 electron. In our tests an imbalance of under 0.2 electron followed the gradient poorly.", "The remaining notes are on the crystal's structure and ground state.", "The crystal's relaxation moved far from the starting structure.", "The electrons with a U may settle in several states, and this is the lowest that a search found in this cell."]}, "run_times": {"this_property": ["r²SCAN+U+rVV10 single point with electric field gradients (80 atoms, 54 k-points, spin-polarised): 3.6 min on 16 vCPUs (Intel Xeon).", "r²SCAN+U+rVV10 single point (80 atoms, 54 k-points, spin-polarised): 3.2 min on 16 vCPUs (AMD EPYC).", "Together these used 1.8 vCPU-hours."]}}